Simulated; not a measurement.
{"formula": "TiCrMn", "space_group": "Imma", "property": "relaxed structure and formation energy", "method": {"name": "r²SCAN", "program": "dft", "known_error": "On magnetic metals in our tests, it missed measured formation enthalpies by 0.08 eV per atom and volumes by 2% on average. Its competing phases and elements may have used any of our builds. Put on one zero, their energies agreed within 0.13 meV per atom in nine of ten, but about one magnetic run in fifty ended in another state."}, "notes": ["A learned potential took the relaxation's first steps, and DFT finished it. No distortion of lower symmetry was looked for, except any that an order of spins or orbitals brings, so the crystal may be unstable against one.", "The hull is built from a list of measured and predicted phases of these elements, in the same method. Most of those were relaxed by a learned potential and then loosely by DFT, which in a few left the potential's cell as it was.", "In our tests the cohesive energies of 22 transition metals missed by 0.4 eV per atom on average, and a compound carries its elements' errors in proportion.", "The states at the Fermi level are averaged over about 0.1 eV.", "r²SCAN puts the magnetic metals Cr, Fe and Co too low in energy beside many of their compounds, so one that has been made can seem unstable, most of all where that element is among its competing phases. In our tests, the formation energies of CoSb, Co₂P, Zr₂Co, HfCo₂, FeGe, FeSi and Cr₃Si lay about 0.1 to 0.2 eV per atom above measured ones, but those of Pt's alloys with Cr or Fe (CrPt₃, FePt, FePt₃ and Fe₃Pt) lay about as far below.", "r²SCAN can give a metal moments that are too large, or that the real one lacks, and can choose the wrong order."], "structure": {"cell": {"a": 4.718, "b": 4.998, "c": 6.788}, "sites": [["Ti", "4e", 0, 0.25, 0.6243], ["Cr", "4c", 0.25, 0.25, 0.25], ["Mn", "4a", 0, 0, 0]], "relaxed_in": "r²SCAN", "before_relaxation": {"source": "a calculated one from the Alexandria database", "space_group": "Imma", "cell": {"a": 4.78, "b": 4.868, "c": 6.729}, "sites": [["Ti", "4e", 0, 0.25, 0.6267], ["Cr", "4c", 0.25, 0.25, 0.25], ["Mn", "4a", 0, 0, 0]]}}, "values": {"formation_energy_eV_per_atom": -0.014, "energy_above_hull_meV_per_atom": 68, "cohesive_energy_eV_per_atom": 3.81, "band_gap_eV": 0.0, "states_at_fermi_level_per_eV_per_atom": 0.55, "unenhanced_sommerfeld_coefficient_mJ_per_K2_per_mol_of_atoms": 1.3, "density_g_per_cm3": 6.42, "volume_Å3_per_atom": 13.34, "magnetic_order": "ferrimagnetic", "kind_of_order_is_decided_in_this_method": true, "net_moment_μB_per_formula_unit": 0.87, "dimensions_of_bonding": 3, "is_polar": false, "nearest_neighbours_Å": {"Cr–Cr": 2.36, "Cr–Mn": 2.41, "Ti–Mn": 2.8}, "neighbours": {"Ti": "6 Mn (4 at 2.80 and 2 at 2.84 Å), 6 Cr (2 at 2.80 and 4 at 2.89 Å) and 4 Ti (2 at 2.91 and 2 at 3.01 Å)", "Cr": "2 Cr at 2.36 Å, 4 Mn at 2.41 Å and 6 Ti (2 at 2.80 and 4 at 2.89 Å) [icosahedron]", "Mn": "4 Cr at 2.41 Å, 2 Mn at 2.50 Å and 6 Ti (4 at 2.80 and 2 at 2.84 Å) [icosahedron]"}, "lowest_mixture_of_other_formulas": [{"formula": "TiMn", "space_group": "Pm-3m", "share_of_atoms": 0.667, "formation_energy_eV_per_atom": -0.124, "structure_is_by_analogy": true}, {"formula": "Cr", "share_of_atoms": 0.333}], "energy_above_that_mixture_meV_per_atom": 68}, "notes_on_the_results": {"notes": ["The formation energy is relative to ω-Ti (lower in r²SCAN than its usual form), antiferromagnetic bcc Cr and antiferromagnetic δ-Mn (lower in r²SCAN than its usual form).", "Another structure of this formula, one from the Materials Project in space group Amm2, lies 3 meV per atom above the crystal, which counts as a tie, and its volume is about 2% larger."]}, "run_times": {"relaxation_and_ground_state": ["The learned potential PET-OMat, first guess at the structure, which DFT may not use (6 atoms): 7 s on 4 vCPUs (AMD EPYC).", "r²SCAN single point, 2 runs (6 atoms, spin-polarised): 16 s (5×5×5 k-mesh) and 37 s (8×8×8 k-mesh, light settings) on 4 vCPUs (AMD EPYC).", "r²SCAN single point (12 atoms, 256 k-points, spin-polarised, light settings): 52 s on 16 vCPUs (AMD EPYC).", "r²SCAN relaxation, 4 runs (spin-polarised): from 10 s (6 atoms, 8×8×8 k-mesh, 7 steps) to 33 s (12 atoms, 256 k-points, 5 steps) on 16 vCPUs (AMD EPYC), summing to 86 s.", "r²SCAN single point, 8 runs (6 atoms): from 8 s (576 k-points, light settings) to 30 s (1,152 k-points, spin-polarised) on 4 vCPUs (AMD EPYC), summing to 2.6 min.", "r²SCAN single point, 10 runs (spin-polarised): from 10 s (12 atoms, 288 k-points, light settings) to 34 s (12 atoms, 576 k-points) on 16 vCPUs (AMD EPYC), summing to 3.2 min.", "r²SCAN single point with band energies (6 atoms, 1,152 k-points, bands at 433 k-points, spin-polarised): 20 s on 16 vCPUs (AMD EPYC).", "Together these used 1.8 vCPU-hours."]}}